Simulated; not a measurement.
{"formula": "Cu2SiS3", "space_group": "Cc", "property": "surface energy and band edges", "of": {"face": "(1 0 0)", "terminations": ["half a plane of Cu, with S at 0.51 Å beneath it as cut", "half a plane of Cu, with S at 1.21 Å and Cu at 1.58 Å beneath it as cut"]}, "method": {"name": "r²SCAN on a slab", "program": "dft"}, "notes": ["The cut leaves half of one plane on each side, and a face that ends in a whole plane can have very different values.", "The cut breaks 13.5 Cu–S (2.26 to 2.33 Å) bonds per nm², for the two new faces together.", "The slab's two sides differ, so its energy and stress are their means, and any pair of numbers is in the order of the terminations.", "The slab is bare and stoichiometric. A learned potential (PET-OMat) chose its cut.", "The remaining notes are on the crystal's structure and ground state.", "A crystal with this formula and space group has been made, but this one began from another, predicted structure, and needn't have the same arrangement of atoms.", "r²SCAN puts Cu's and Ag's filled d levels too high, so such a compound's gap is typically 0.6 to 1.1 eV too narrow, and can close."], "caution": "Some of these results are doubtful; see the notes after them.", "structure": {"cell": {"a": 10.975, "b": 6.319, "c": 7.01, "beta": 120.54}, "sites": [["Cu", "4a", 0, 0.0807, 0], ["Cu", "4a", 0.1671, 0.4139, 0.5263], ["Si", "4a", 0.3163, 0.0831, 0.9914], ["S", "4a", 0.1274, 0.0865, 0.3744], ["S", "4a", 0.2924, 0.4044, 0.9005], ["S", "4a", 0.4456, 0.0746, 0.3682]], "relaxed_in": "r²SCAN", "starting_structure": "a calculated one from the Alexandria database", "slab": {"atoms": 60, "thickness_A": 23.6, "surface_cell": {"a": 6.32, "b": 7.01, "gamma": 90.0}}}, "values": {"mean_surface_energy_J_per_m2": null, "ionisation_energy_eV": null, "electron_affinity_eV": null}, "ground_state": {"method": "r²SCAN", "program": "dft", "energy_above_hull_meV_per_atom": 22, "magnetic_order": "none"}, "notes_on_the_results": {"notes": ["As cut, the slab has an electric field inside, from a polar cut or from charge that passes between its sides, and it wasn't relaxed. Another termination of this face needn't have one. Such a field tilts a slab's levels, and makes its energy depend on its thickness. So its figures are unreliable, and none is given as a value.", "The remaining notes are on the crystal's structure and ground state.", "Another structure of this formula, one from the Materials Project in space group Cc too but with its atoms arranged differently, lies 16 meV per atom below the crystal."], "on_the_method": {"known_error": "None applies, since it gives no value."}}, "run_times": {"this_property": ["The learned potential PET-OMat, first guess at the structure, which DFT may not use (12 atoms): 10 s on 4 vCPUs (AMD EPYC).", "The learned potential PET-OMat, screening and relaxations of candidate slabs, 6 runs (at most 128 atoms): from 64 s (1 face) to 5.9 min (15 faces) on 16 vCPUs, summing to 15 min.", "r²SCAN single point, 25 runs: from 27 s (48 atoms, 6 k-points, cell with vacuum) to 7.8 min (60 atoms, 54 k-points, cell with vacuum) on 16 vCPUs, summing to 44 min.", "r²SCAN single point, 6 runs (12 atoms): from 23 s (140 k-points) to 40 s (180 k-points) on 4 vCPUs, summing to 3.4 min.", "r²SCAN relaxation in a fixed cell, 2 runs (8 k-points, cell with vacuum): 1.9 min (72 atoms, 5 steps) and 2.2 min (48 atoms, 12 steps) on 16 vCPUs.", "r²SCAN single point with band energies (72 atoms, 15 k-points, bands at 17 k-points, cell with vacuum): 3.9 min on 16 vCPUs (Intel Xeon).", "r²SCAN single point with band energies, 2 runs (12 atoms, bands at 1 k-point): 16 s (75 k-points) and 19 s (100 k-points) on 4 vCPUs (Intel Xeon).", "HSE06 single point with band energies (12 atoms, 75 k-points, bands at 2 k-points): 45 s on 16 vCPUs (Intel Xeon).", "HSE06 single point (48 atoms, 6 k-points, cell with vacuum): 3.2 min on 16 vCPUs (Intel Xeon).", "Together these used 19 vCPU-hours.", "These runs were for 9 cuts of its faces together."]}}